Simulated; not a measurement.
{"formula": "C6H12N2O8S3Zn", "space_group": "P2_1", "property": "effective masses", "method": {"name": "r²SCAN+rVV10 without spin–orbit coupling or phonons, as the bare bands' conductivity masses, averaged over each edge's carriers at 300 K", "program": "The DFT code and BoltzTraP2 26.3.1"}, "notes": ["A carrier's mass is the harmonic mean over directions.", "The distance to the next band is the least at one k-point, among the states within 0.1 eV of the edge.", "Values are capped at 50 mₑ. A heavier mass is only rough, and the interpolation's noise can make it far too light.", "Coordinates of k are in the reciprocal axes of the conventional cell.", "The remaining notes are on the crystal's structure and ground state.", "The gap in r²SCAN+rVV10 is typically 20 to 30% too narrow, by our tests."], "caution": "Some of these results are doubtful; see the notes after them.", "values": {"electron_mass_mₑ": 8.3, "electron_masses_by_direction_mₑ": {"along b": 5.0, "along a": 6.2, "normal to the ab plane": "over 50"}, "electron_density_of_states_mass_mₑ": 9.0, "effective_density_of_conduction_states_at_300_K_per_cm3": 6.8e+20, "conduction_bottom_at": "near k = (0.22, 0.01, 0)", "distance_to_the_next_conduction_band_eV": 0.0, "hole_mass_mₑ": 5.3, "hole_masses_by_direction_mₑ": {"at 3° from a": 2.5, "at 3° from the normal to the ab plane": 8.3, "along b": 25}, "hole_density_of_states_mass_mₑ": 7.3, "effective_density_of_valence_states_at_300_K_per_cm3": 5e+20, "valence_top_at": "near k = (0.22, 0.01, 0)", "distance_to_the_next_valence_band_eV": 0.0}, "structure": {"cell": {"a": 5.028, "b": 9.169, "c": 13.575, "beta": 94.44}, "sites": [["N", "2a", 0.0638, 0, 0.2946], ["N", "2a", 0.1181, 0.5672, 0.6506], ["H", "2a", 0.0386, 0.5691, 0.9484], ["H", "2a", 0.0597, 0.077, 0.1652], ["H", "2a", 0.1814, 0.1164, 0.8785], ["H", "2a", 0.2243, 0.0412, 0.7783], ["H", "2a", 0.329, 0.3914, 0.0159], ["H", "2a", 0.3019, 0.6879, 0.735], ["H", "2a", 0.3025, 0.509, 0.0939], ["H", "2a", 0.3699, 0.3095, 0.4272], ["H", "2a", 0.3293, 0.3323, 0.8354], ["H", "2a", 0.455, 0.9773, 0.1864], ["H", "2a", 0.4454, 0.9311, 0.6404], ["H", "2a", 0.4463, 0.2781, 0.2193], ["Zn", "2a", 0.1135, 0.8318, 0.8833], ["C", "2a", 0.1583, 0.8793, 0.3354], ["C", "2a", 0.132, 0.4348, 0.3188], ["C", "2a", 0.1603, 0.4958, 0.5699], ["C", "2a", 0.2733, 0.8105, 0.0923], ["C", "2a", 0.3688, 0.4193, 0.3956], ["C", "2a", 0.4653, 0.8588, 0.1784], ["O", "2a", 0.0495, 0.7624, 0.1066], ["O", "2a", 0.061, 0.0139, 0.666], ["O", "2a", 0.0595, 0.1293, 0.1019], ["O", "2a", 0.1572, 0.3585, 0.2417], ["O", "2a", 0.1934, 0.4527, 0.0455], ["O", "2a", 0.2869, 0.0399, 0.8497], ["O", "2a", 0.3631, 0.8281, 0.0076], ["O", "2a", 0.3833, 0.7332, 0.7958], ["S", "2a", 0.0243, 0.8373, 0.4463], ["S", "2a", 0.4058, 0.7706, 0.293], ["S", "2a", 0.3981, 0.5528, 0.4927]], "relaxed_in": "r²SCAN+rVV10", "starting_structure": "a measured one from the Crystallography Open Database"}, "ground_state": {"method": "r²SCAN+rVV10", "program": "dft", "energy_above_hull_meV_per_atom": 173, "magnetic_order": "none"}, "notes_on_the_results": {"notes": ["Electrons, whose edge lies at a point near k = (0.22, 0.01, 0): 5.05 mₑ along b, 6.23 along a and over 1200 normal to the ab plane, with a harmonic mean of 8.35. Their density-of-states mass, with all bands and valleys, is 9.02 mₑ. At the edge's own wavevector, the next band lies 0.22 eV higher. Among the states within 0.1 eV of the edge, that vertical distance falls to zero.", "The remaining notes are on the crystal's structure and ground state.", "Its volume ends 6% smaller than in the measured structure from which it began. The calculation leaves out thermal and zero-point expansion."], "on_the_method": {"known_error": "We have no test on bands as narrow as its electrons' and holes', whose masses depend strongly on the functional, and whose real carriers often hop as small polarons."}}, "run_times": {"this_property": ["r²SCAN+rVV10 single point with band energies, 6 runs (64 atoms, 16 k-points): from 11 s (bands at 2 k-points) to 3.9 min (bands at 320 k-points) on 16 vCPUs (AMD EPYC), summing to 11 min.", "BoltzTraP2, band interpolation and Boltzmann transport (64 atoms, 4 bands, 442 irreducible k-points): 2 s on 4 vCPUs (AMD EPYC).", "Together these used 2.9 vCPU-hours."]}}